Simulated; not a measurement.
{"formula": "MgMnCu4In2", "space_group": "P4/mmm", "property": "optical response and colour of a metal", "method": {"name": "r²SCAN", "program": "dft", "known_error": "In our tests on 21 metals, its reflectance near 633 nm missed the measured one by 4 percentage points in the median, but by 19 to 28 in copper, TiN and AuAl₂, and in an earlier test by 38 in VN."}, "notes": ["The spectrum is that of independent particles, without local fields or spin–orbit coupling. The free electrons' damping isn't calculated, but taken as 0.1 eV. The transitions between bands are smeared by 0.1 eV, and their lifetimes, which would smooth peaks and dips, are left out.", "A reflectance is a flat surface's at normal incidence, and the colour is that of its mirror reflection in daylight. They and ε are means over polarisations. The film is free-standing and has that mean ε, and the sunlight is AM1.5G. The sphere is far smaller than the wavelength, and a value for a range is a mean over photon energy. The dip is the lowest clear local minimum from 390 to 750 nm, and its place is only rough.", "r²SCAN puts the filled d bands of Cu too high, so any transitions from them begin too low, in a true metal by some tenths of an eV. These are the figures of the magnetic order that is given, and can change much with that order. The plasma energy and colour can be far off if the moments are false.", "The lowest plasmon is taken as the first energy at which ε₁ rises through zero with an ε₂ under 2, or under 5 if that zero is sharp. The strongest peak of energy loss can lie far higher. Over 8 eV ε₁ often grazes zero, so the plasmon can be many eV wide, and another zero could have counted. Its energy hasn't been tested against measurement.", "The remaining notes are on the crystal's structure and ground state.", "r²SCAN can give a metal moments that are too large, or that the real one lacks, and can choose the wrong order."], "structure": {"cell": {"a": 4.434, "c": 6.181}, "sites": [["Mg", "1a", 0, 0, 0], ["Mn", "1d", 0.5, 0.5, 0.5], ["Cu", "4i", 0, 0.5, 0.2601], ["In", "1b", 0, 0, 0.5], ["In", "1c", 0.5, 0.5, 0]], "relaxed_in": "r²SCAN", "starting_structure": "a calculated one from the Open Quantum Materials Database"}, "values": {"unscreened_plasma_energy_of_free_electrons_eV": 6.45, "least_unscreened_plasma_energy_over_polarisations_eV": 5.98, "polarisation_of_plasmon_and_onset": "across c", "lowest_plasmon_eV": 12.72, "interband_onset_eV": null, "reflectance_percent": {"450 nm": 54, "550 nm": 55, "633 nm": 55, "650 nm": 55}, "permittivity_at_633_nm": {"ε1": -2.4, "ε2": 18}, "dip_in_reflectance": {"wavelength_nm": 460, "reflectance_percent": 54}, "interband_ε2": {"0.5 eV": 53, "0.75 eV": 27, "1 eV": 20, "1.25 eV": 17, "1.5 eV": 16, "2 eV": 18, "3 eV": 16, "5 eV": 5.8}, "plasmonic_quality_−ε1/ε2_at_633_nm": 0.13, "colour_CIELAB": {"L*": 79, "a*": 0, "b*": 0, "C*": 0}, "sunlight_absorbed_by_an_opaque_piece_percent": 35, "daylight_through_a_10_nm_film_percent": 24, "width_of_hyperbolic_range_eV": 0.0, "absorption_of_a_small_sphere_in_water_um2_per_um3": {"400 to 700 nm": 15, "700 to 1350 nm": 6.0}, "mean_interband_ε2_from_800_to_2500_nm": 24}, "ground_state": {"method": "r²SCAN", "program": "dft", "energy_above_hull_meV_per_atom": 46, "magnetic_order": "ferromagnetic"}, "notes_on_the_results": {"notes": ["The free electrons' plasma energy is 6.45 eV (6.7 across c and 6.0 along c). The plasmon is given for light polarised across c, where the crystal conducts best. With the transitions between bands, the lowest plasmon lies at 12.72 eV, where that polarisation's ε₁ rises through zero and ε₂, with the free electrons' part, is 0.76.", "For light polarised across c, the ε₂ of the transitions between bands is already over 1 at 0.3 eV, the lowest energy that is looked at, so no onset is given. A clear window, in which it stays under 1 just above the plasmon, is looked for only where the plasmon lies under 5 eV.", "At 633 nm, depending on the polarisation, it reflects 53% across c and 58% along c, a contrast of 5 points.", "The absorption of a small sphere of it in water has no strong, clear peak between 0.5 and 5 eV, but rises to 90 μm² per μm³ by 5 eV. The sphere's plasmon needs ε₁ near −3.5 and a small ε₂."]}, "run_times": {"this_property": ["r²SCAN single point with independent-particle optics (8 atoms, 768 k-points, 384-point k-mesh for the optics, 110 bands, k·p interpolation between the k-points, spin-polarised): 3.6 min on 4 vCPUs (Intel Xeon)."]}}